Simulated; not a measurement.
{"formula": "TiTa2Ru3", "space_group": "P4/mmm", "property": "plasma frequency and Fermi velocity", "method": {"name": "r²SCAN", "program": "The DFT code and BoltzTraP2 26.3.1", "known_error": "In our tests on 28 metals, its plasma frequencies missed the measured ones by 13% in the median and were mostly too high, most of all in the magnets Fe and FeSn, at 1.7 and 2.6 times the measured."}, "notes": ["BoltzTraP2 interpolated the bands from 1932 irreducible k-points. The sums over the Fermi surface are at 300 K, without spin–orbit coupling. The plasma frequency is Drude's, unscreened. All electrons are taken to have one mean free path λ, which isn't calculated. Correlations that make electrons heavier are left out.", "These are the figures of the magnetic order that is given, and can change much with that order."], "caution": "The crystal's structure or ground state is in some doubt; see the notes after the results.", "structure": {"cell": {"a": 3.068, "c": 9.721}, "sites": [["Ti", "1a", 0, 0, 0], ["Ta", "2g", 0, 0, 0.3277], ["Ru", "1d", 0.5, 0.5, 0.5], ["Ru", "2h", 0.5, 0.5, 0.1576]], "relaxed_in": "r²SCAN", "starting_structure": "a calculated one from the Alexandria database"}, "values": {"plasma_frequency_eV": 4.8, "rms_fermi_velocity_1e5_m_per_s": 4.1, "resistivity_times_mean_free_path_1e-16_ohm_m2": 9.82, "lowest_plasma_frequency_eV": 4.41, "highest_plasma_frequency_eV": 4.98, "resistivity_times_mean_free_path_along_best_axis_1e-16_ohm_m2": 9.62, "resistivity_times_mean_free_path_along_worst_axis_1e-16_ohm_m2": 10.2}, "ground_state": {"method": "r²SCAN", "program": "dft", "energy_above_hull_meV_per_atom": 53, "magnetic_order": "antiferromagnetic", "kind_of_order_is_decided_in_this_method": false}, "notes_on_the_results": {"notes": ["The plasma frequency is 4.98 eV in the ab plane and 4.41 along c, with a root mean square of 4.80. On their own k-mesh, these sums have 0.80 states per eV and atom at the Fermi level.", "The resistivity times λ is 9.62 × 10⁻¹⁶ Ω m² in the ab plane and 10.2 along c, with a harmonic mean of 9.82.", "The remaining notes are on the crystal's structure and ground state.", "The magnetic order is undecided, since the lowest states are too close to rank with confidence. DFT often gives a metal weak moments that the real one lacks, so this one's may not be real."]}, "run_times": {"this_property": ["r²SCAN single point with band energies, 14 runs (12 atoms, 512 k-points, spin-polarised): from 21 s (bands at 63 k-points) to 63 s (bands at 320 k-points) on 16 vCPUs (AMD EPYC), summing to 9.6 min.", "BoltzTraP2, band interpolation and Boltzmann transport, 5 runs (12 atoms): from 6 s (28 bands, 63 irreducible k-points) to 37 s (32 bands, 1,932 irreducible k-points) on 4 vCPUs (AMD EPYC), summing to 81 s.", "Together these used 2.6 vCPU-hours."]}}